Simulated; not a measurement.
{"formula": "Sc6SbS5", "space_group": "C2/m", "property": "optical response and colour of a metal", "method": {"name": "r²SCAN", "program": "dft", "known_error": "In our tests on 21 metals, its reflectance near 633 nm missed the measured one by 4 percentage points in the median, but by 19 to 28 in copper, TiN and AuAl₂, and in an earlier test by 38 in VN."}, "notes": ["The spectrum is that of independent particles, without local fields or spin–orbit coupling. The free electrons' damping isn't calculated, but taken as 0.1 eV. The transitions between bands are smeared by 0.1 eV, and their lifetimes, which would smooth peaks and dips, are left out.", "A reflectance is a flat surface's at normal incidence, and the colour is that of its mirror reflection in daylight. They and ε are means over polarisations. The film is free-standing and has that mean ε, and the sunlight is AM1.5G. The sphere is far smaller than the wavelength, and a value for a range is a mean over photon energy. The dip is the lowest clear local minimum from 390 to 750 nm, and its place is only rough.", "The lowest plasmon is taken as the first energy at which ε₁ rises through zero with an ε₂ under 2, or under 5 if that zero is sharp. The strongest peak of energy loss can lie far higher. Over 8 eV ε₁ often grazes zero, so the plasmon can be many eV wide, and another zero could have counted. Its energy hasn't been tested against measurement."], "values": {"unscreened_plasma_energy_of_free_electrons_eV": 3.68, "least_unscreened_plasma_energy_over_polarisations_eV": 3.11, "polarisation_of_plasmon_and_onset": "in the direction in which the crystal conducts best", "lowest_plasmon_eV": 19.11, "interband_onset_eV": null, "reflectance_percent": {"450 nm": 27, "550 nm": 20, "633 nm": 37, "650 nm": 41}, "permittivity_at_633_nm": {"ε1": -1.3, "ε2": 4.1}, "dip_in_reflectance": {"wavelength_nm": 540, "reflectance_percent": 20}, "interband_ε2": {"0.5 eV": 50, "0.75 eV": 36, "1 eV": 16, "1.25 eV": 8.3, "1.5 eV": 5.6, "2 eV": 3.9, "3 eV": 6.7, "5 eV": 5.2}, "plasmonic_quality_−ε1/ε2_at_633_nm": 0.32, "colour_CIELAB": {"L*": 56, "a*": 17, "b*": -4, "C*": 17}, "sunlight_absorbed_by_an_opaque_piece_percent": 46, "daylight_through_a_10_nm_film_percent": 66, "width_of_hyperbolic_range_eV": 0.0, "absorption_of_a_small_sphere_in_water_um2_per_um3": {"400 to 700 nm": 25, "700 to 1350 nm": 13}, "mean_interband_ε2_from_800_to_2500_nm": 21}, "structure": {"cell": {"a": 6.52, "b": 11.3, "c": 6.55, "beta": 109.48}, "sites": [["Sc", "4i", 0.2629, 0, 0.7354], ["Sc", "8j", 0.2339, 0.3257, 0.7329], ["Sb", "2a", 0, 0, 0], ["S", "2d", 0, 0.5, 0.5], ["S", "4g", 0, 0.3323, 0], ["S", "4h", 0, 0.1613, 0.5]], "relaxed_in": "r²SCAN", "starting_structure": "a calculated one from the Alexandria database"}, "ground_state": {"method": "r²SCAN", "program": "dft", "energy_above_hull_meV_per_atom": 63, "magnetic_order": "none"}, "notes_on_the_results": {"notes": ["The free electrons' plasma energy is 3.68 eV (4.0 along b, 3.9 at 32° from a and 3.1 at 12° from c). The plasmon is given for light polarised in the direction in which the crystal conducts best. That polarisation's ε₁ first rises through zero at 2.08 eV, but with an ε₂ of 3.4 that is too damped to count as a plasmon. With such a loss a zero counts only if its width is under a fifth of its energy, and this one's width is 0.65 eV. The lowest zero that is sharp, or has little loss, is the plasmon at 19.11 eV.", "Up to 8 eV, the mean ε₂ of the transitions between bands has local peaks of 7.1 at 3.2 eV and 7.1 at 5.8 eV. For light polarised in the direction in which the crystal conducts best, the ε₂ of the transitions between bands is already over 1 at 0.3 eV, the lowest energy that is looked at, so no onset is given. A clear window, in which it stays under 1 just above the plasmon, is looked for only where the plasmon lies under 5 eV.", "At 633 nm, depending on the polarisation, the reflectance runs from 35 to 40%, a contrast of 5 points.", "Between 0.5 and 5 eV, a small sphere of it in water absorbs with its most prominent peak at 1.82 eV, where its cross-section for each volume is 44 μm² per μm³ and ε is −2.7 + 3.7i for the polarisation that absorbs most. The sphere's plasmon needs ε₁ near −3.5 and a small ε₂.", "From 7.91 eV to 8 eV, the highest that is looked at, ε₁ is negative for one polarisation and positive for another. But to count as hyperbolic it has to be larger in size than ε₂ in both, and no such range is 0.05 eV wide. Within that stretch it comes nearest at 7.99 eV, where ε is −0.17 + 5.8i along b and 0.25 + 5.8i at 55° from c."]}, "run_times": {"this_property": ["r²SCAN single point with independent-particle optics (12 atoms, 288 k-points, 97 empty bands): 31 min on 16 vCPUs (AMD EPYC)."]}}